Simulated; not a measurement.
{"formula": "C5H9DyN2O8", "space_group": "C222_1", "property": "dielectric response", "method": {"name": "r²SCAN perturbation theory for the field, and r²SCAN+rVV10 finite displacements for the vibrations, at 0 K", "program": "our DFT code", "known_error": "In our tests against measurements, in r²SCAN, electronic permittivities of main-group and closed-shell compounds were typically 4% too high (65 crystals), and static ones under 20 were 4% off (85, mostly measured at room temperature); in oxides with 4f in the core, three electronic ones were within 7% and four static ones under 30 were 1 to 22% off, but no tested crystal was molecular or hydrogen-bonded."}, "notes": ["Harmonic stretches of bonds to H lie several per cent above the real ones.", "Any group that turns in the real crystal, and would add to the static permittivity, is held here in one orientation.", "The indices and the reflectance, at normal incidence, hold well below the gap and above the vibrations, and the polarisability is by Clausius and Mossotti's relation. A single permittivity is a mean over directions, and the single index and the reflectance follow from the mean electronic permittivity. The principal indices are listed lowest first, and the birefringence is their spread.", "Tensors have x along a and y in the plane of a and b, and a Born tensor is that of the atom at its site's listed position, with a row for each direction of the field. An element's sites are numbered in the structure's order.", "The listed frequencies are harmonic, at Γ and transverse, with each degenerate set given once. Stability away from Γ wasn't calculated.", "The static permittivity is for a cell that keeps its shape, so it leaves out any part from a piezoelectric strain.", "The remaining notes are on the crystal's structure and ground state.", "Dy is calculated as trivalent, with its 4f electrons held in the core, so their moment and levels are left out. Its PAW file is pslibrary's, regenerated with an added f projector that was set by agreement with VASP.", "The gap in r²SCAN+rVV10 is usually too narrow, but the 4f levels that are left out, above all Pr's and Tb's, can really lie inside a wide gap, and make the real one narrower still."], "caution": "Some of these results are doubtful; see the notes after them.", "structure": {"cell": {"a": 6.61, "b": 18.393, "c": 8.362}, "sites": [["N", "8c", 0.1403, 0.0603, 0.3335], ["H", "4a", 0.2559, 0, 0], ["H", "4b", 0, 0.1525, 0.25], ["H", "4b", 0, 0.813, 0.25], ["H", "8c", 0.1588, 0.0052, 0.3276], ["H", "8c", 0.1953, 0.2099, 0.0505], ["H", "8c", 0.2373, 0.0911, 0.3999], ["Dy", "4b", 0, 0.3568, 0.25], ["C", "4a", 0.4229, 0, 0], ["C", "4b", 0, 0.0933, 0.25], ["C", "4b", 0, 0.8728, 0.25], ["C", "8c", 0.2295, 0.2564, 0.9712], ["O", "8c", 0.0137, 0.4494, 0.0699], ["O", "8c", 0.1654, 0.0953, 0.7738], ["O", "8c", 0.1745, 0.3183, 0.0166], ["O", "8c", 0.1789, 0.256, 0.3426]], "relaxed_in": "r²SCAN+rVV10", "starting_structure": "a measured one from the Crystallography Open Database"}, "values": {"static_permittivity": 5.95, "electronic_permittivity": 2.49, "ionic_permittivity": 3.46, "refractive_index": 1.58, "principal_refractive_indices": [1.54, 1.576, 1.614], "birefringence": 0.074, "reflectance_below_the_gap": 0.05, "electronic_polarisability_Å3_per_formula_unit": 20.1, "static_permittivity_tensor": [[6.48, 0, 0], [0, 5.83, 0], [0, 0, 5.54]], "electronic_permittivity_tensor": [[2.48, 0, 0], [0, 2.6, 0], [0, 0, 2.37]], "born_charges_e": [{"site": "N", "mean": -0.97, "tensor": [[-1.12, 0.37, -0.48], [-0.03, -0.81, -0.08], [-0.5, 0.28, -0.97]]}, {"site": "H1", "mean": -0.03, "tensor": [[-0.28, 0, 0], [0, 0.06, 0.03], [0, 0.04, 0.14]]}, {"site": "H2", "mean": 0.23, "tensor": [[0.18, 0, 0.03], [0, 0.29, 0], [0.02, 0, 0.22]]}, {"site": "H3", "mean": -0.01, "tensor": [[0.09, 0, -0.01], [0, -0.25, 0], [-0.04, 0, 0.14]]}, {"site": "H4", "mean": 0.49, "tensor": [[0.33, -0.1, -0.06], [-0.05, 0.77, 0.11], [-0.06, -0.02, 0.37]]}, {"site": "H5", "mean": -0.03, "tensor": [[0.1, -0.06, 0.08], [-0.02, -0.18, 0.13], [0.07, 0.16, 0]]}, {"site": "H6", "mean": 0.54, "tensor": [[0.52, 0.19, 0.19], [0.14, 0.59, 0.18], [0.18, 0.22, 0.52]]}, {"site": "Dy", "mean": 4.24, "tensor": [[4.27, 0, -0.24], [0, 4.43, 0], [-0.12, 0, 4.02]]}, {"site": "C1", "mean": 1.77, "tensor": [[1.51, 0, 0], [0, 2.6, -1.44], [0, -1.55, 1.21]]}, {"site": "C2", "mean": 0.97, "tensor": [[1.44, 0, 0.93], [0, 0.47, 0], [1.04, 0, 1.01]]}, {"site": "C3", "mean": 1.56, "tensor": [[3.12, 0, -0.55], [0, 1.22, 0], [-0.28, 0, 0.32]]}, {"site": "C4", "mean": 1.6, "tensor": [[0.89, -0.55, -1.02], [-0.63, 1.98, 0.87], [-1.0, 0.83, 1.92]]}, {"site": "O1", "mean": -1.62, "tensor": [[-1.11, 0.2, -0.08], [0.67, -2.29, 1.1], [-0.41, 1.15, -1.44]]}, {"site": "O2", "mean": -1.47, "tensor": [[-2.55, 0.51, -0.31], [0.04, -1.18, -0.02], [-0.14, 0.08, -0.66]]}, {"site": "O3", "mean": -1.45, "tensor": [[-0.99, 0.53, 0.56], [0.4, -2.01, -0.46], [0.56, -0.84, -1.36]]}, {"site": "O4", "mean": -1.47, "tensor": [[-1.22, 0.31, -0.79], [0.51, -1.28, 0.87], [-0.79, 0.43, -1.9]]}], "infrared_active_frequencies_cm-1": [34, 45, 52, 75, 76, 79, 85, 91, 91, 100, 100, 103, 113, 119, 119, 125, 126, 132, 155, 155, 156, 159, 161, 167, 168, 174, 182, 183, 194, 197, 198, 210, 211, 228, 231, 234, 236, 237, 250, 252, 264, 270, 272, 281, 283, 296, 303, 311, 312, 346, 522, 728, 738, 786, 791, 798, 801, 809, 810, 825, 867, 871, 1057, 1059, 1061, 1062, 1063, 1078, 1079, 1082, 1083, 1138, 1148, 1151, 1354, 1354, 1359, 1361, 1381, 1388, 1389, 1392, 1392, 1396, 1401, 1402, 1402, 1415, 1422, 1535, 1550, 1598, 1599, 1602, 1612, 1625, 1626, 1632, 1710, 1719, 1739, 2947, 2947, 2951, 2965, 2995, 3134, 3323, 3325, 3371, 3455, 3456, 3463], "permittivity_that_each_adds": [0.03, 0.02, 0.0, 0.29, 0.0, 0.03, 0.02, 0.03, 0.02, 0.0, 0.08, 0.08, 0.05, 0.0, 0.0, 0.07, 0.01, 0.05, 0.04, 0.32, 0.26, 0.1, 0.05, 0.41, 0.0, 0.11, 0.19, 0.07, 0.06, 0.0, 0.0, 0.06, 0.15, 0.0, 0.02, 0.0, 0.0, 0.0, 0.0, 0.0, 0.0, 0.01, 0.02, 0.15, 0.05, 0.15, 0.07, 0.0, 0.0, 0.0, 0.02, 0.05, 0.0, 0.03, 0.0, 0.0, 0.0, 0.0, 0.01, 0.0, 0.0, 0.0, 0.0, 0.0, 0.0, 0.0, 0.0, 0.0, 0.0, 0.0, 0.0, 0.0, 0.0, 0.0, 0.0, 0.0, 0.0, 0.01, 0.0, 0.01, 0.01, 0.0, 0.0, 0.0, 0.0, 0.0, 0.01, 0.0, 0.01, 0.0, 0.01, 0.0, 0.0, 0.04, 0.0, 0.04, 0.03, 0.02, 0.0, 0.01, 0.01, 0.0, 0.0, 0.0, 0.0, 0.0, 0.0, 0.0, 0.0, 0.0, 0.0, 0.0, 0.01], "other_optical_frequencies_cm-1": [69, 78, 96, 114, 143, 151, 159, 182, 205, 214, 233, 252, 275, 520, 770, 795, 801, 810, 834, 1059, 1140, 1383, 1390, 1397, 1413, 1430, 1604, 1637, 2945, 2965, 2996, 3134, 3370, 3459], "highest_polar_longitudinal_frequency_cm-1": 3481}, "ground_state": {"method": "r²SCAN+rVV10", "program": "our DFT code", "energy_above_hull_meV_per_atom": 125, "magnetic_order_without_4f_moments": "none"}, "notes_on_the_results": {"notes": ["Of the 3.46 that the ions add to the mean permittivity, 0.41 comes from the vibration at 167 cm⁻¹ (kinetic energy 57% O, 17% C and 13% N), 0.32 from that at 155 cm⁻¹ (54% O, 24% Dy and 14% C) and 0.29 from that at 75 cm⁻¹ (42% C, 30% H and 24% N). The polar vibrations' mean frequency, weighted by what each adds and taken over inverse squares, is 144 cm⁻¹. That leaves out those under 75 cm⁻¹, which together add only 0.04.", "The lowest optical vibration's kinetic energy is 57% O, 20% N and 10% H, and the highest one's 90% H and 10% N.", "The lowest vibration at Γ, at 34 cm⁻¹, is too near zero to tell whether the crystal would distort.", "The stiffness against its softest strain is too small, or too uncertain, to tell whether the structure is mechanically stable."]}, "run_times": {"this_property": ["Our DFT code, r²SCAN+rVV10 finite-difference Γ-point phonons with their ground state (50 atoms, 24 k-points): 51 min on 16 vCPUs (AMD EPYC).", "Our DFT code, r²SCAN DFPT permittivity and Born charges with their ground state (50 atoms, 24 k-points): 6.0 min on 16 vCPUs (Intel Xeon).", "Together these used 15 vCPU-hours."]}}